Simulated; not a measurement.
{"formula": "Y2Ni4RuGa3", "space_group": "P-4m2", "property": "Mössbauer parameters", "of": {"nucleus": "99Ru"}, "method": {"name": "r²SCAN", "program": "dft", "known_error": "In our tests its isomer shifts missed 11 measured ones by 0.06 mm/s on average, of a range of 1.9."}, "notes": ["The parameters are for atoms at rest. Velocities are for the γ ray of 89.4 keV. The coupling is eQVzz, for the excited level's tabulated quadrupole moment Q of +231 mb (Stone, IAEA, INDC(NDS)-0833, 2021).", "The hyperfine field rests on the calculated magnetic order, leaves out its orbital and dipolar parts, which can be as large, and isn't given as a value. In our tests on two oxides, with parallel spins, it was 0.9 and 2.9 times the measured one.", "The isomer shift is against Ru metal, from the density at the nucleus by a straight line that is fitted to the measured shifts of 11 sites. Four of those are complex ions, which we calculated in salts of our own choice. We haven't compared this nucleus's calculated couplings with measured ones.", "The gradients are those of the magnetic state, whose order, uneven filling of the orbitals or slight distortion can give a site a gradient or an asymmetry that the structure's symmetry forbids."], "caution": "The crystal's structure or ground state is in some doubt; see the notes after the results.", "values": {"sites": {"Ru": {"isomer_shift_mm_per_s": -0.17, "quadrupole_coupling_mm_per_s": -0.29, "Vzz_1e21_V_per_m2": -3.69, "asymmetry": 0, "Vzz_axis": "along c", "contact_hyperfine_field_T": null}}}, "structure": {"cell": {"a": 3.914, "c": 10.287}, "sites": [["Y", "2g", 0, 0.5, 0.2516], ["Ni", "1a", 0, 0, 0], ["Ni", "1b", 0.5, 0.5, 0], ["Ni", "2g", 0, 0.5, 0.6392], ["Ru", "1c", 0.5, 0.5, 0.5], ["Ga", "1d", 0, 0, 0.5], ["Ga", "2g", 0, 0.5, 0.8701]], "relaxed_in": "r²SCAN", "starting_structure": "a calculated one from the Alexandria database"}, "ground_state": {"method": "r²SCAN", "program": "dft", "energy_above_hull_meV_per_atom": 49, "magnetic_order": "ferrimagnetic", "kind_of_order_is_decided_in_this_method": false}, "notes_on_the_results": {"notes": ["At Ru the calculation gives a contact hyperfine field of size 3.6 T.", "By Löwdin's projections, Ru's d orbitals hold 7.49 electrons, and dxy + dx²−y² − (dxz + dyz)/2 − dz² is −0.12, with z along the axis of Vzz. These counts move charge from anions to cations, so they compare only between sites with like neighbours, and to about 0.03 electron. A positive imbalance makes Vzz more positive, but uneven p orbitals, which aren't counted, often outweigh it.", "The remaining notes are on the crystal's structure and ground state.", "DFT often gives a metal weak moments that the real one lacks, so this one's may not be real."]}, "run_times": {"this_property": ["r²SCAN single point with electric field gradients, 2 runs (10 atoms, spin-polarised): 1.7 min (1,152 k-points) and 2.8 min (2,560 k-points) on 16 vCPUs (AMD EPYC).", "r²SCAN single point (10 atoms, 648 k-points, spin-polarised): 63 s on 16 vCPUs (AMD EPYC).", "Together these used 89 vCPU-minutes."]}}